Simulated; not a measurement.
{"formula": "Mo6AlSn", "space_group": "Pm-3", "property": "Bader charges", "method": {"name": "r²SCAN, with Bader's analysis of the density", "program": "our DFT code", "known_error": "In our tests on over 100 crystals, our DFT code's and VASP's mean charges of an element differed by 0.01 e in the median, and by about 0.3 e at most, in perchlorates, where our DFT code's match a calculation with all the electrons."}, "notes": ["A Bader charge is not an oxidation state: in a salt it's usually smaller, and in an alloy it also counts how the atoms share the space.", "Our own script averages the atoms' charges, and gives any maximum of the density on a bond between two like atoms of a non-metal or metalloid to those atoms.", "Electrons between the atoms, as in an electride, count as an atom's unless the density has a maximum there.", "The values leave out spin–orbit coupling.", "The remaining notes are on the crystal's structure and ground state.", "r²SCAN puts grey tin, the reference for Sn, about 0.1 eV per atom too far below white tin, the metal (against the real difference in Mehl et al., arXiv:2010.07168). So a metal's formation energy can be about 0.1 eV too high for each Sn atom, as our fit to measured intermetallics also finds, with a wide scatter. That changes its energy above the hull only where elemental Sn is a competing phase."], "structure": {"cell": {"a": 5.025}, "sites": [["Mo", "6f", 0.2437, 0, 0.5], ["Al", "1a", 0, 0, 0], ["Sn", "1b", 0.5, 0.5, 0.5]], "relaxed_in": "r²SCAN", "starting_structure": "a guess, made by putting other elements into another crystal's structure, and relaxing or resizing it with learned potentials"}, "values": {"mean_charges_e": {"Mo": -0.13, "Al": 1.11, "Sn": -0.36}, "mean_basin_volumes_Å3": {"Mo": 16.8, "Al": 8.9, "Sn": 17.5}}, "ground_state": {"method": "r²SCAN", "program": "our DFT code", "energy_above_hull_meV_per_atom": 32, "magnetic_order": "none"}, "run_times": {"this_property": ["Our DFT code, r²SCAN single point with Bader charges (8 atoms, 686 k-points): 13 s on 4 vCPUs (AMD EPYC)."]}}